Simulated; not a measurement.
{"formula": "Ba2CuAmO6", "space_group": "I4/mmm", "property": "band gap", "method": {"name": "HSE06, without phonons or spin–orbit coupling", "program": "our DFT code", "known_error": "We have no test on such magnets, and in our tests on four magnetic dioxides of actinides HSE06 missed the measured gap by 0.3 eV on average."}, "notes": ["Whether the gap is direct is judged in the zone of the magnetic cell, which is twice as large as the crystal's primitive cell and folds its bands.", "With americium this gap may depend on the code: in our one test, of its diiodide, VASP's was 0.4 eV narrower than our DFT code's.", "HSE06 can hold up moments and open a false gap in a compound of more than divalent copper that is really a metal.", "Spin–orbit coupling, which is left out, splits a partly filled f shell, and may change this gap markedly.", "The remaining notes are on the crystal's structure and ground state.", "Nearly all the compounds of Am from which the hull is built are copies of like elements' compounds, so a missing competing phase is likelier than usual.", "A partly filled 5f shell has several states in r²SCAN, and a calculation can end in one that is up to 0.1 eV per atom above the lowest, with another gap and another ranking of the magnetic orders. In our tests against measurement, r²SCAN bound trivalent americium too weakly, by about 0.8 eV for each Am atom, and tetravalent by 0.4. So it can make americium divalent where it really isn't.", "The ground state's moments on americium are the spins alone, without the orbital moments that spin–orbit coupling brings. In trivalent americium, the usual kind, the orbital moment cancels the spin, so americium may really have no moment.", "r²SCAN puts the filled 5f levels of americium too high and the empty ones too low, so the real gap may be much wider than r²SCAN's, as it was by 1.5 to 2 eV in our tests of three dioxides.", "r²SCAN can choose the wrong magnetic order, or give one to a crystal that really has none."], "caution": "The crystal's structure or ground state is in some doubt; see the notes after the results.", "values": {"band_gap_eV": 1.93, "gap_type": "indirect", "least_direct_gap_eV": 1.97, "band_gap_with_spin_orbit_eV": null}, "structure": {"cell": {"a": 5.748, "c": 8.74}, "sites": [["Ba", "4d", 0, 0.5, 0.25], ["Cu", "2a", 0, 0, 0], ["Am", "2b", 0, 0, 0.5], ["O", "4e", 0, 0, 0.2726], ["O", "8h", 0.239, 0.239, 0]], "relaxed_in": "r²SCAN", "starting_structure": "a guess, made by putting other elements into another crystal's structure, with its cell estimated from like compounds, by learned potentials and a fit to DFT's volumes"}, "ground_state": {"method": "r²SCAN", "program": "our DFT code", "energy_above_hull_meV_per_atom": 9, "band_gap_eV": 0.49, "band_gap_with_spin_orbit_eV": 0.43, "magnetic_order": "antiferromagnetic", "kind_of_order_is_decided_in_this_method": false}, "notes_on_the_results": {"notes": ["HSE06 with spin–orbit coupling isn't set up here for magnets. The change that the coupling makes in r²SCAN would leave a gap of 1.87 eV, but what it does to this partly filled shell there needn't hold in HSE06.", "The remaining notes are on the crystal's structure and ground state.", "The crystal's relaxation began in space group I4/m with 10 atoms in the primitive cell, and ended within 0.03 Å of the higher symmetry of space group I4/mmm.", "The magnetic order is undecided, since a last start reached a state below the one that is given, and no other orders were tried there.", "Relaxed from the opposed order's symmetrised structure, with the net moment held at 6 μB in the primitive cell, the crystal reaches a state with parallel spins that lies 13.7 meV per Cu or Am atom below the state that is given, with a gap of about 0.2 eV.", "A distortion to a lower symmetry strains the crystal by up to 0.6% and shifts atoms by up to 0.02 Å, which is averaged out in the structure that is given."]}, "run_times": {"this_property": ["Our DFT code, HSE06 single point with band energies, 2 runs (20 atoms, 24 k-points, bands at 7 k-points, spin-polarised): 8.3 to 8.8 min each on 16 vCPUs (Intel Xeon).", "Our DFT code, PBEsol+U single point, 2 runs (20 atoms, 8 k-points, spin-polarised): 26 to 29 s each on 4 vCPUs (Intel Xeon).", "Our DFT code, PBEsol+U search for the lowest filling of the orbitals (20 atoms, 8 k-points, spin-polarised, light settings): 2.8 min on 4 vCPUs (Intel Xeon).", "Together these used 4.8 vCPU-hours."]}}